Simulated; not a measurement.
{"formula": "Sr2GeS4", "space_group": "Pnma", "property": "orbital make-up of the electronic states", "method": {"name": "r²SCAN+rVV10, with Löwdin's projections of the states", "program": "our DFT code", "known_error": "In our tests on 61 crystals, our DFT code and VASP agreed within 0.05 eV on a centre and 1 point on a share nine times in ten, but another choice of orbitals often changes a share by 10 to 60% of itself, and typically moves a centre by 0.1 eV, or by 0.3 for an early metal's d and 0.7 for a metal's p."}, "notes": ["Our DFT code projects the states on free atoms' orbitals, made orthogonal by Löwdin's method, and our own script averages over energy, so counts and shares are approximate.", "A shell's centre is the mean energy of the middle 80% of its filled states, over all its element's atoms, and its marks are the means around their 10% and 90% points. Its count includes its share of the bonds, so a formally empty shell has one too.", "Energies are from the valence-band top, and states are counted down to −17 eV. A shell may have gaps between its marks, so its centre is a mean and needn't be a level. Weight in a distant band can pull a mark far out, and the centre too.", "The shares of the highest filled and the lowest empty state are means over any states that are degenerate with them. Those within 0.3 eV can differ, since a flatter band nearby can outweigh that state.", "The rest of the states lies in shells that aren't named, such as most elements' outer s, or in no orbital, as between the atoms. Most metals' empty p shells aren't projected on, so their neighbours' counts and shares take in part of that weight.", "The empty d shell of Sr is projected on for the shares, and not for the counts.", "The d shell of Sr is wide enough to take in part of the neighbours' states, so its weight in the filled states can be too high.", "The remaining notes are on the crystal's structure and ground state.", "The gap in r²SCAN+rVV10 is typically 20 to 30% too narrow, by our tests."], "caution": "The crystal's structure or ground state is in some doubt; see the notes after the results.", "structure": {"cell": {"a": 8.756, "b": 6.665, "c": 11.897}, "sites": [["Sr", "4c", 0.0562, 0.25, 0.1617], ["Sr", "4c", 0.3606, 0.25, 0.895], ["Ge", "4c", 0.2589, 0.25, 0.5559], ["S", "4c", 0.0025, 0.25, 0.8916], ["S", "4c", 0.2326, 0.25, 0.3726], ["S", "8d", 0.1465, 0.5179, 0.6202]], "relaxed_in": "r²SCAN+rVV10", "starting_structure": "a calculated one from the Open Quantum Materials Database"}, "values": {"filled_shells": {"Ge 4s": {"electrons_per_atom": 1.1, "centre_eV": -10.16, "lower_mark_eV": -13.7, "upper_mark_eV": -6.6}, "Ge 4p": {"electrons_per_atom": 2.3, "centre_eV": null, "lower_mark_eV": null, "upper_mark_eV": -2.9}, "S 3p": {"electrons_per_atom": 5.0, "centre_eV": -1.86, "lower_mark_eV": -4.5, "upper_mark_eV": -0.5}}, "shares_within_0.3_eV_of_the_valence_band_top_percent": {"S 3p": 93, "Sr 4d": 5, "Ge 4p": 1, "the rest": 2}, "shares_within_0.3_eV_of_the_conduction_band_bottom_percent": {"Ge 4s": 32, "S 3p": 29, "Sr 4d": 23, "Ge 4p": 1, "the rest": 16}, "shares_of_the_highest_filled_state_percent": {"S 3p": 94, "Sr 4d": 4, "the rest": 2}, "shares_of_the_lowest_empty_state_percent": {"Ge 4s": 33, "S 3p": 28, "Sr 4d": 23, "the rest": 16}}, "ground_state": {"method": "r²SCAN+rVV10", "program": "our DFT code", "energy_above_hull_meV_per_atom": 52, "magnetic_order": "none"}, "notes_on_the_results": {"notes": ["Part of Ge 4p lies far down, among the s bands, which pull its lower mark down to −12.0 eV, and can pull its centre too, which comes out at −6.39 eV, so neither is given as a value.", "The remaining notes are on the crystal's structure and ground state.", "The crystal's relaxation moved far from the starting structure.", "The crystal lies 52 meV per atom above another structure of this formula, one from the Materials Project in space group P2_1/m."]}, "run_times": {"this_property": ["Our DFT code, r²SCAN+rVV10 single point with density of states, 2 runs (28 atoms, 36 k-points, 315-point k-mesh for the density of states): 81 s to 2.0 min each on 16 vCPUs (Intel Xeon).", "Of these, the runs added for the analysis of the shells (methods run: r²SCAN+rVV10) used 33 vCPU-minutes.", "Of these, the runs added for the analysis of the band edges (methods run: r²SCAN+rVV10) used 22 vCPU-minutes.", "A calculation may also rest on runs that weren't added for it."]}}